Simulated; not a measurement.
{"formula": "TaS2", "space_group": "P6_3/mmc", "property": "lattice thermal conductivity", "of": {"temperature_K": 300}, "method": {"name": "harmonic phonons by finite displacements in r²SCAN+rVV10", "program": "Our DFT code for the forces and phonopy 4.13 for the interpolation, with our own scripts for the force constants and sums", "known_error": "In our tests of r²SCAN, 11 of 136 crystals with a measured structure had an imaginary mode, and in 7 crystals whose lowest mode was at 20i to 73i cm⁻¹, VASP's lay within 9 cm⁻¹ of it."}, "notes": ["The electrons are smeared by 0.15 eV, which weakens any anomaly that comes from the Fermi surface.", "The k-points can move a metal's low modes far: in our tests a denser mesh raised one by half in one metal, and made a large imaginary one real in another.", "The spectrum is that of this magnetic state, and weak moments that the real metal lacks could hide an instability.", "The values leave out spin–orbit coupling.", "The remaining notes are on the crystal's structure and ground state.", "The magnetic orders were compared without spin–orbit coupling, which is strong on Ta, and can change which is lowest."], "caution": "The crystal's structure or ground state is in some doubt; see the notes after the results.", "structure": {"cell": {"a": 3.326, "c": 13.351}, "sites": [["Ta", "2c", "1/3", "2/3", 0.25], ["S", "4e", 0, 0, 0.1334]], "relaxed_in": "r²SCAN+rVV10", "starting_structure": "a calculated one from the Materials Project"}, "values": {"conductivity_W_per_m_K": null}, "ground_state": {"method": "r²SCAN+rVV10", "program": "our DFT code", "energy_above_hull_meV_per_atom": 26, "magnetic_order": "ferromagnetic", "kind_of_order_is_decided_in_this_method": false}, "notes_on_the_results": {"notes": ["No conductivity was calculated, since the Boltzmann equation needs every phonon to be real.", "There are imaginary modes at 2 of the 4 wavevectors that were calculated. The lowest calculated mode is 17i cm⁻¹ at Γ. It has 73% of its kinetic energy on Ta and 27% on S, and moves the atoms mostly perpendicular to c. So in r²SCAN the crystal would distort at 0 K, but that functional can invent such a mode in a magnetic metal. In our test it gave a stable ferromagnet (hcp Co) a mode of about 250i cm⁻¹ in two codes, where PBEsol has a real one at 266 cm⁻¹.", "The remaining notes are on the crystal's structure and ground state.", "The crystal's relaxation moved far from the starting structure.", "The crystal lies 26 meV per atom above another structure of this formula, a measured one (COD 9007815) in space group P6_3/mmc too but with its atoms arranged differently.", "The magnetic order is undecided, since the lowest states are too close to rank with confidence. DFT often gives a metal weak moments that the real one lacks, so this one's may not be real.", "Spin–orbit coupling takes the ground state's largest spin moment from 0.31 to 0.18 μB."]}, "run_times": {"this_property": ["Our DFT code, r²SCAN+rVV10 single point (6 atoms, 1,024 k-points, spin-polarised): 31 s on 4 vCPUs (AMD EPYC).", "Our DFT code, r²SCAN+rVV10 single point, 19 runs (spin-polarised): from 18 s (6 atoms, 2,592 k-points) to 4.2 min (12 atoms, 1,296 k-points) on 16 vCPUs (AMD EPYC), summing to 31 min.", "phonopy, phonon spectrum and thermal properties from given force constants (6 atoms): 1 s on 4 vCPUs (Intel Xeon).", "phonopy, phonon density of states from given force constants (6 atoms): 1 s on 4 vCPUs (Intel Xeon).", "Together these used 8.4 vCPU-hours."]}}